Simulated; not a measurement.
{"formula": "Ca(BH4)2", "space_group": "Fddd", "property": "electronic permittivity and Born charges", "method": {"name": "HSE06 perturbation theory, with the ions held, on the structure from r²SCAN", "program": "dft", "known_error": "In our tests of HSE06 on 19 crystals without moments, the electronic permittivity was typically 2% from the measured one, and at worst 35% too low."}, "notes": ["The indices and the reflectance, at normal incidence, hold well below the gap and above the vibrations, and the polarisability is by Clausius and Mossotti's relation. A single permittivity is a mean over directions, and the single index and the reflectance follow from the mean electronic permittivity. The principal indices are listed lowest first, and the birefringence is their spread.", "Tensors have x along a and y in the plane of a and b, and a Born tensor is that of the atom at its site's listed position, with a row for each direction of the field. An element's sites are numbered in the structure's order.", "The structure's stability wasn't tested in HSE06.", "The remaining notes are on the crystal's structure and ground state.", "The gap in r²SCAN is typically 20 to 30% too narrow, by our tests."], "structure": {"origin_choice": 2, "cell": {"a": 7.351, "b": 8.746, "c": 12.969}, "sites": [["Ca", "8a", 0.125, 0.125, 0.125], ["B", "16g", 0.125, 0.125, 0.3487], ["H", "32h", 0.0119, 0.3719, 0.205], ["H", "32h", 0.1108, 0.0126, 0.4031]], "relaxed_in": "r²SCAN", "starting_structure": "a calculated one from the Materials Project"}, "values": {"electronic_permittivity": 2.59, "refractive_index": 1.61, "principal_refractive_indices": [1.59, 1.613, 1.627], "birefringence": 0.037, "reflectance_below_the_gap": 0.055, "electronic_polarisability_Å3_per_formula_unit": 8.63, "electronic_permittivity_tensor": [[2.53, 0, 0], [0, 2.65, 0], [0, 0, 2.6]], "born_charges_e": [{"site": "Ca", "mean": 2.26, "tensor": [[2.07, 0, 0], [0, 2.42, 0], [0, 0, 2.28]]}, {"site": "B", "mean": 0.2, "tensor": [[0.21, -0.06, 0], [0.01, 0.21, 0], [0, 0, 0.19]]}, {"site": "H1", "mean": -0.34, "tensor": [[-0.42, 0.13, -0.16], [0.14, -0.2, 0.01], [-0.18, -0.02, -0.41]]}, {"site": "H2", "mean": -0.32, "tensor": [[-0.2, 0.19, -0.05], [0.11, -0.51, 0.2], [0, 0.19, -0.25]]}]}, "ground_state": {"method": "r²SCAN", "program": "dft", "energy_above_hull_meV_per_atom": 0, "magnetic_order": "none"}, "notes_on_the_results": {"notes": ["The remaining notes are on the crystal's structure and ground state.", "The crystal's relaxation began in space group Fdd2 with 22 atoms in the primitive cell, and ended within 0.03 Å of the higher symmetry of space group Fddd."]}, "run_times": {"this_property": ["HSE06 single point (22 atoms, 16 k-points): 7 s on 16 vCPUs (AMD EPYC).", "HSE06 DFPT permittivity and Born charges with their ground state (22 atoms, 16 k-points, further k-points of its own for the field's response): 14 s on 16 vCPUs (AMD EPYC).", "Together these used 5.6 vCPU-minutes."]}}